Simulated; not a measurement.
{"formula": "YNb2Al4", "space_group": "I4/mmm", "property": "surface energy and work function", "of": {"face": "(1 0 1)", "termination": "2 Al, with Nb at 0.24 Å beneath it as cut"}, "method": {"name": "r²SCAN on a slab", "program": "dft", "known_error": "In our r²SCAN tests, work functions were 0.2 eV too low on average and up to 0.7 (37 faces of 16 crystals), and five elements' mean surface energies within 21% of measurement; compounds' are untested."}, "notes": ["The surface stress is rough: in our test on one face of a metal, it went from 0.8 to 1.9 N/m with the mesh and the thickness.", "The cut breaks 13.2 Al–Al (2.67 to 2.95 Å), 13.2 Nb–Al (2.85 Å), 13.2 Y–Al (3.32 Å) and 3.3 Nb–Nb (2.74 Å) bonds per nm², for the two new faces together.", "The slab is bare and stoichiometric. A learned potential (PET-OMat) chose its cut and starting positions, from which r²SCAN relaxed it. A reconstruction may have been missed, and no other thickness was tried."], "values": {"surface_energy_J_per_m2": 1.85, "work_function_eV": 4.5, "tensile_surface_stress_averaged_over_directions_N_per_m": 0.5, "outer_atoms_move_out_from_slab_middle_A": {"Al": -0.13}}, "structure": {"cell": {"a": 6.885, "c": 5.473}, "sites": [["Y", "2a", 0, 0, 0], ["Nb", "4d", 0, 0.5, 0.25], ["Al", "8h", 0.3061, 0.3061, 0]], "relaxed_in": "r²SCAN", "starting_structure": "a calculated one, made by putting other elements into a structure from the Materials Project or the Crystallography Open Database and relaxing it with the learned potential PET-OMat", "slab": {"atoms": 28, "thickness_A": 17.1, "surface_cell": {"a": 5.59, "b": 5.59, "gamma": 76.1}}}, "ground_state": {"method": "r²SCAN", "program": "dft", "energy_above_hull_meV_per_atom": 0, "magnetic_order": "none"}, "notes_on_the_results": {"notes": ["Another cut of this face gives 1.87 J/m²."]}, "run_times": {"this_property": ["The learned potential PET-OMat, first guess at the structure, which DFT may not use (7 atoms): 13 s on 4 vCPUs (AMD EPYC).", "The learned potential PET-OMat, screening and relaxations of candidate slabs, 3 runs (at most 112 atoms): from 37 s (1 face) to 2.9 min (12 faces) on 16 vCPUs, summing to 4.2 min.", "r²SCAN relaxation in a fixed cell (21 atoms, 49 k-points, cell with vacuum, 4 steps): 52 s on 4 vCPUs (Intel Xeon 6975P-C).", "r²SCAN relaxation in a fixed cell, 3 runs (cell with vacuum): from 18 s (28 atoms, 42 k-points, 4 steps) to 67 s (56 atoms, 28 k-points, 6 steps) on 16 vCPUs, summing to 2.1 min.", "r²SCAN single point, 4 runs: from 25 s (7 atoms, 1,600 k-points) to 37 s (21 atoms, 100 k-points, cell with vacuum) on 4 vCPUs, summing to 2.1 min.", "r²SCAN single point, 4 runs: from 25 s (14 atoms, 800 k-points) to 1.7 min (56 atoms, 50 k-points, cell with vacuum) on 16 vCPUs, summing to 3.8 min.", "Together these used 2.9 vCPU-hours.", "These runs were for 4 cuts of its faces together."]}}